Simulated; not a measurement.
{"formula": "Mn2Cu3Sb4", "space_group": "P6_3/mmc", "property": "relaxed structure and formation energy", "method": {"name": "r²SCAN", "program": "dft", "known_error": "On magnetic metals in our tests, it missed measured formation enthalpies by 0.08 eV per atom and volumes by 2% on average. Its competing phases and elements may have used any of our builds. Put on one zero, their energies agreed within 0.13 meV per atom in nine of ten, but about one magnetic run in fifty ended in another state."}, "notes": ["A learned potential took the relaxation's first steps, and DFT finished it. No distortion of lower symmetry was looked for, except any that an order of spins or orbitals brings, so the crystal may be unstable against one.", "The values with spin–orbit coupling rest on a further run, with no atom moved and the spins started along c. All the others leave it out.", "The hull is built from a list of measured and predicted phases of these elements, in the same method. Most of those were relaxed by a learned potential and then loosely by DFT, which in a few left the potential's cell as it was.", "In our tests the cohesive energies of 22 transition metals missed by 0.4 eV per atom on average, and a compound carries its elements' errors in proportion.", "The states at the Fermi level are averaged over about 0.1 eV.", "A label such as Mn1 counts that element's sites, in the structure's order.", "The formation energy is relative to antiferromagnetic δ-Mn (lower in r²SCAN than its usual form), fcc Cu and rhombohedral Sb.", "Our list of phases has no other structure of this formula, so none was compared.", "r²SCAN can give a metal moments that are too large, or that the real one lacks, and can choose the wrong order."], "structure": {"cell": {"a": 8.548, "c": 5.312}, "sites": [["Mn", "2a", 0, 0, 0], ["Mn", "2c", "1/3", "2/3", 0.25], ["Cu", "6g", 0.5, 0, 0], ["Sb", "2d", "1/3", "2/3", 0.75], ["Sb", "6h", 0.1557, 0.3114, 0.25]], "relaxed_in": "r²SCAN", "before_relaxation": {"source": "a guess, made by putting other elements into another crystal's structure, and relaxing or resizing it with learned potentials", "space_group": "P6_3/mmc", "cell": {"a": 8.522, "c": 5.375}, "sites": [["Mn", "2a", 0, 0, 0], ["Mn", "2c", "1/3", "2/3", 0.25], ["Cu", "6g", 0.5, 0, 0], ["Sb", "2d", "1/3", "2/3", 0.75], ["Sb", "6h", 0.1549, 0.3098, 0.25]]}}, "values": {"formation_energy_eV_per_atom": -0.014, "energy_above_hull_meV_per_atom": 90, "cohesive_energy_eV_per_atom": 3.16, "band_gap_eV": 0.0, "states_at_fermi_level_per_eV_per_atom": 0.27, "unenhanced_sommerfeld_coefficient_mJ_per_K2_per_mol_of_atoms": 0.64, "density_g_per_cm3": 7.78, "volume_Å3_per_atom": 18.68, "magnetic_order": "ferromagnetic", "kind_of_order_is_decided_in_this_method": true, "net_moment_μB_per_formula_unit": 6.06, "formation_energy_with_spin_orbit_eV_per_atom": -0.011, "band_gap_with_spin_orbit_eV": 0.0, "states_at_fermi_level_with_spin_orbit_per_eV_per_atom": 0.27, "dimensions_of_bonding": 3, "is_polar": false, "nearest_neighbours_Å": {"Mn–Sb": 2.63, "Cu–Cu": 2.66, "Mn–Mn": 2.66}, "neighbours": {"Mn1": "2 Mn at 2.66 Å and 6 Sb at 2.66 Å", "Mn2": "5 Sb (3 at 2.63 and 2 at 2.66 Å) and 6 Cu at 2.80 Å", "Cu": "2 Cu at 2.66 Å, 2 Mn at 2.80 Å and 6 Sb (2 at 2.80 and 4 at 2.88 Å)", "Sb1": "2 Mn at 2.66 Å and 6 Cu at 2.80 Å", "Sb2": "3 Mn (1 at 2.63 and 2 at 2.66 Å) and 4 Cu at 2.88 Å"}, "shortest_distances_of_other_pairs_Å": {"Sb–Sb": 3.52}, "lowest_mixture_of_other_formulas": [{"formula": "MnSb", "space_group": "P6_3/mmc", "share_of_atoms": 0.444, "formation_energy_eV_per_atom": -0.235, "structure_is_from": "the Materials Project"}, {"formula": "Cu", "share_of_atoms": 0.333}, {"formula": "Sb", "share_of_atoms": 0.222}], "energy_above_that_mixture_meV_per_atom": 90}, "notes_on_the_results": {"notes": ["The relaxed crystal is itself among the listed phases, one built by analogy with a form of V₂Cu₃Sb₄.", "Its electrons could fill whole bands, but these overlap the next by at least 1.70 eV."]}, "run_times": {"relaxation_and_ground_state": ["The learned potential PET-OMat, first guess at the structure, which DFT may not use (18 atoms): 14 s on 4 vCPUs (AMD EPYC).", "r²SCAN single point, 4 runs (18 atoms, spin-polarised): from 14 s (45 k-points) to 25 s (128 k-points, light settings) on 4 vCPUs (AMD EPYC), summing to 76 s.", "r²SCAN single point, 10 runs (spin-polarised): from 16 s (18 atoms, 112 k-points, light settings) to 83 s (36 atoms, 56 k-points, light settings) on 16 vCPUs, summing to 6.2 min.", "r²SCAN relaxation, 2 runs (18 atoms, 175 k-points, spin-polarised): 27 s (5 steps) and 42 s (7 steps) on 16 vCPUs.", "r²SCAN single point with band energies (18 atoms, 360 k-points, bands at 88 k-points, spin-polarised): 51 s on 16 vCPUs (Intel Xeon).", "r²SCAN single point with density of states (18 atoms, 96 k-points, 768-point k-mesh for the density of states, spin-polarised): 31 s on 16 vCPUs (Intel Xeon).", "r²SCAN+SOC single point with density of states (18 atoms, 96 k-points, 768-point k-mesh for the density of states): 95 s on 16 vCPUs (Intel Xeon).", "Together these used 2.9 vCPU-hours."]}}